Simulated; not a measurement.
{"layers_of": "CH3", "formula": "CH3", "series": "Only the coverage changes.", "face": "HfN(100)", "about": "Part of a network of reactions for the thermal atomic layer deposition of HfN on itself. The slab was cut from the crystal at rev-vdW-DF2's lattice (a = 4.529 Å), and is 6.9 Å thick, with its lowest 50% of atoms held and Hf and N outermost. In rev-vdW-DF2 it had the lowest surface energy of 6 endings with the film's own formula, of 6 low-index faces that aren't polar, each in its smallest cell. In rev-vdW-DF2's tests of this slab with Cl, CO and an adatom, a finer k-mesh than the energies' moved an energy of adsorption by up to 0.02 eV (1.1%), a wider cell (where the site was the same) by 0.01 eV (0.6%), and more held layers by 0.07 eV (3.0%), where the percentages are of those energies' mean size. Its low work function can bring the program's warning of density in the vacuum, but 7.5 Å more vacuum moved the energies of NH₃, NH₂ and Br by at most 0.001 eV (0.1% of their binding). Vibrations are taken on a rigid slab, so by the reduced mass the stretch of a bond to one of its N, other than H's, can be a quarter or more too low.", "method": "Plane-wave PAW DFT in our DFT code. rev-vdW-DF2 made the structures and vibrations, from starts that learned potentials proposed, and r²SCAN+rVV10, optB88-vdW and RPBE are single points on those structures. optB88-vdW is close kin to rev-vdW-DF2, so their agreement shows little. RPBE has no dispersion, so it binds large fragments too weakly, to the slab and to each other. A star marks what is adsorbed. Energies are electronic, with no zero-point energy unless they say so. PET-MAD ran with D3 dispersion. The slab is Hf40N40, with its lowest 40 atoms held, in a cell of 1.03 nm² by 25 Å, with a dipole correction. Its k-mesh is 2×2 shifted for structures and 3×3 for energies, which are extrapolated from a Gaussian smearing of 0.2 eV. Each energy had a search for lower electronic states. rev-vdW-DF2's also tested for a magnet, and the other methods have spin only where it found one. Each layer is the lowest that was found with every copy whole and touching the slab, and with no atom of the slab over about 1.8 Å from its site. It has to repeat with the cell, so an order that doesn't fit is missed. Copies may not come within bonding distance, of about 1.25 single bonds, except by metal, Si or B atoms, or as bare P. Nothing here tests a layer against breaking up, or against a compound of the film.", "known_errors": ["Against 9 binding energies of H, O and small molecules on Ru, Rh and Ir, derived from measurements, the mean absolute error was 0.33 eV (29% of the mean size) in rev-vdW-DF2, 0.49 (43%) in r²SCAN+rVV10, 0.33 (29%) in optB88-vdW and 0.29 (25%) in RPBE. In rev-vdW-DF2, all of them were too strong. RPBE's error is mostly that of NH₃ and two alkanes, which it binds too weakly or not at all. In rev-vdW-DF2, 7 differences between them of over 0.2 eV (0.61 on average) were 25% off, and 100% had the right sign. So rev-vdW-DF2 missed our pass mark (0.2 eV and 25%, with differences under 50% off and 85% right in sign). Trends between faces are barely tested. No measured case had a halogen, a precursor or a large ligand, or was on Mo or a compound.", "Against the 7 densest layers seen in vacuum on Ru and Rh, the mean absolute error was 0.10 of a layer (17% of the mean size) in rev-vdW-DF2, 0.14 (23%) in r²SCAN+rVV10, 0.10 (17%) in optB88-vdW and 0.08 (14%) in RPBE. Ours end where one more molecule binds by under 30 kT, partly at assumed temperatures, and Cl's and Br's were 56% and 31% too dense in rev-vdW-DF2, though slow sticking may limit the measured ones. Against 2 measured falls of binding with coverage on Ru, the mean absolute error was 0.18 eV (41% of the mean size) in rev-vdW-DF2, 0.15 (34%) in r²SCAN+rVV10, 0.18 (40%) in optB88-vdW and 0.07 (16%) in RPBE. So rev-vdW-DF2 met our pass mark (20% in the layers, and 0.2 eV and 50% in the falls). No measured case was of a large ligand, or on Mo or a compound.", "For 42 random fragments and faces, a search twice as long from another seed differed by 0.010 eV a copy on average over 216 counts (4% of their mean change with coverage), and 0.24 at worst, where no atom of the slab had moved by over 0.8 Å. Where one had, it was 0.037 eV a copy on average over 69 counts (11% of their mean change with coverage), and 0.23 at worst.", "In 54 random cases with no spin in the narrower cells, VASP's r²SCAN+rVV10 gave the changes in a copy's mean energy with coverage within 0.011 eV of this program's on average (2.4% of their mean size), and 0.05 eV at worst."], "search": "At each count the learned potential PET-MAD began 80 to 96 relaxations, of ordered and random arrangements and of changes to the lowest. Another learned potential also ranked the lowest, with short anneals. DFT relaxed up to 4 of each count, and a lower one may exist.", "reaction": "CH3(g) → CH3*", "how_to_read": "A further copy's energy is the mean for those added since the row before. Structures have z from the clean slab's highest atom, and leave out H. Distances between copies leave out H. Only the last listed copy vibrates, with everything else still, and it needn't be a typical one.", "clean_face_in_rev-vdW-DF2": {"sides_Å": [[10.13, 0.0], [0.0, 10.13]], "repeats_of_its_smallest_cell": 10, "work_function_eV": 2.87, "highest_atoms_Å": "Hf 6.09 7.09 -2.32; Hf 7.10 4.05 -2.32; Hf 8.11 1.01 -2.32; Hf 3.05 6.08 -2.32; Hf 4.06 3.04 -2.32; Hf 5.07 0.00 -2.32; Hf 0.01 5.06 -2.32; Hf 1.02 2.03 -2.32; Hf 2.03 9.12 -2.32; Hf 9.12 8.10 -2.32; N 7.10 9.12 -2.30; N 8.11 6.08 -2.30; N 9.13 3.04 -2.30; N 4.06 8.10 -2.30; N 5.07 5.06 -2.30; N 6.09 2.03 -2.30; N 1.02 7.09 -2.30; N 2.03 4.05 -2.30; N 3.05 1.01 -2.30; N 0.01 0.00 -2.30; Hf 7.10 9.11 -0.14; Hf 8.11 6.08 -0.14; Hf 9.12 3.04 -0.14; Hf 4.06 8.10 -0.14; Hf 5.07 5.06 -0.14; Hf 6.09 2.02 -0.14; Hf 1.02 7.09 -0.14; Hf 2.03 4.05 -0.14; Hf 3.05 1.01 -0.14; Hf 0.01 0.00 -0.14; N 6.09 7.09 0.00; N 7.10 4.05 0.00; N 8.11 1.01 0.00; N 3.05 6.08 0.00; N 4.06 3.04 0.00; N 5.07 0.00 0.00; N 0.01 5.06 0.00; N 1.02 2.02 0.00; N 2.04 9.11 0.00; N 9.13 8.10 0.00"}, "layers": [{"copies": 1, "per_nm²": 1.0, "each_further_copy_eV": {"rev-vdW-DF2": -2.48, "r²SCAN+rVV10": -2.57, "optB88-vdW": -2.55, "RPBE": -2.18, "range": "0.39 eV, 16% of their mean size (0.09 eV without RPBE)", "signs": "agree"}, "in_rev-vdW-DF2": {"copies_by_their_bonds": {"C to 1 Hf": 1}, "bonds_to_the_slab_Å": {"C–Hf": "2.29"}, "mean_bader_charge_e": -0.63, "work_function_eV": 3.26, "largest_move_of_a_slab_atom_Å": 0.27, "the_last_copy's_wavenumbers_cm-1": "27 103 108 420 495 495 1133 1380 1389 2879 2941 2944", "structure_Å": "C 11.15 7.05 2.42"}}, {"copies": 3, "per_nm²": 2.9, "each_further_copy_eV": {"rev-vdW-DF2": -2.48, "r²SCAN+rVV10": -2.57, "optB88-vdW": -2.57, "RPBE": -2.14, "range": "0.43 eV, 18% of their mean size (0.09 eV without RPBE)", "signs": "agree"}, "mean_of_all_copies_eV": {"rev-vdW-DF2": -2.48, "r²SCAN+rVV10": -2.57, "optB88-vdW": -2.56, "RPBE": -2.15}, "in_rev-vdW-DF2": {"copies_by_their_bonds": {"C to 1 Hf": 3}, "bonds_to_the_slab_Å": {"C–Hf": "2.27"}, "to_the_nearest_other_copy_Å": "4.52 to 4.54", "mean_bader_charge_e": -0.6, "work_function_eV": 3.98, "largest_move_of_a_slab_atom_Å": 0.29, "the_last_copy's_wavenumbers_cm-1": "50 111 119 430 484 486 1143 1377 1389 2886 2947 2952", "structure_Å": "C 1.07 7.11 2.42; C 3.05 1.04 2.42; C 9.09 3.03 2.42"}}, {"copies": 5, "per_nm²": 4.9, "each_further_copy_eV": {"rev-vdW-DF2": -2.48, "r²SCAN+rVV10": -2.56, "optB88-vdW": -2.58, "RPBE": -2.08, "range": "0.50 eV, 21% of their mean size (0.10 eV without RPBE)", "signs": "agree"}, "mean_of_all_copies_eV": {"rev-vdW-DF2": -2.48, "r²SCAN+rVV10": -2.56, "optB88-vdW": -2.57, "RPBE": -2.12}, "in_rev-vdW-DF2": {"copies_by_their_bonds": {"C to 1 Hf": 5}, "bonds_to_the_slab_Å": {"C–Hf": "2.25 to 2.26"}, "to_the_nearest_other_copy_Å": "4.46 to 4.52", "mean_bader_charge_e": -0.57, "work_function_eV": 4.55, "largest_move_of_a_slab_atom_Å": 0.3, "the_last_copy's_wavenumbers_cm-1": "34 110 111 439 475 476 1150 1370 1383 2889 2950 2951", "structure_Å": "C 8.10 6.03 2.41; C 4.04 8.15 2.41; C 6.10 1.99 2.41; C -0.04 10.13 2.41; C 2.08 4.06 2.41"}}, {"copies": 6, "per_nm²": 5.8, "each_further_copy_eV": {"rev-vdW-DF2": -2.1, "r²SCAN+rVV10": -2.19, "optB88-vdW": -2.18, "RPBE": -1.44, "range": "0.75 eV, 38% of their mean size (0.09 eV without RPBE)", "signs": "agree"}, "mean_of_all_copies_eV": {"rev-vdW-DF2": -2.42, "r²SCAN+rVV10": -2.5, "optB88-vdW": -2.5, "RPBE": -2.01}, "in_rev-vdW-DF2": {"copies_by_their_bonds": {"C to 1 Hf": 6}, "bonds_to_the_slab_Å": {"C–Hf": "2.24 to 2.25"}, "to_the_nearest_other_copy_Å": "3.48 to 4.26", "mean_bader_charge_e": -0.56, "work_function_eV": 4.72, "largest_move_of_a_slab_atom_Å": 0.31, "the_last_copy's_wavenumbers_cm-1": "91 178 194 444 482 485 1140 1376 1377 2931 3002 3003", "structure_Å": "C 7.81 5.98 2.39; C 4.42 8.22 2.38; C 6.08 2.07 2.40; C -0.10 10.44 2.39; C 2.16 3.70 2.39; C 0.98 7.09 2.39"}}, {"copies": 8, "per_nm²": 7.8, "each_further_copy_eV": {"rev-vdW-DF2": -1.99, "r²SCAN+rVV10": -2.09, "optB88-vdW": -2.06, "RPBE": -1.25, "range": "0.84 eV, 45% of their mean size (0.10 eV without RPBE)", "signs": "agree"}, "mean_of_all_copies_eV": {"rev-vdW-DF2": -2.31, "r²SCAN+rVV10": -2.4, "optB88-vdW": -2.39, "RPBE": -1.82}, "in_rev-vdW-DF2": {"copies_by_their_bonds": {"C to 1 Hf": 8}, "bonds_to_the_slab_Å": {"C–Hf": "2.24"}, "to_the_nearest_other_copy_Å": "3.54", "mean_bader_charge_e": -0.54, "work_function_eV": 4.98, "largest_move_of_a_slab_atom_Å": 0.3, "the_last_copy's_wavenumbers_cm-1": "162 183 231 436 455 485 1150 1371 1385 2907 2978 3013", "structure_Å": "C 1.27 6.74 2.36; C 2.80 1.36 2.36; C 7.85 6.46 2.35; C 9.48 3.29 2.36; C 6.35 1.64 2.35; C -0.38 9.87 2.35; C 4.72 4.81 2.36; C 4.45 8.36 2.35"}}, {"copies": 9, "per_nm²": 8.8, "each_further_copy_eV": {"rev-vdW-DF2": -1.68, "r²SCAN+rVV10": -1.74, "optB88-vdW": -1.71, "RPBE": -0.7, "range": "1.04 eV, 71% of their mean size (0.06 eV without RPBE)", "signs": "agree"}, "mean_of_all_copies_eV": {"rev-vdW-DF2": -2.24, "r²SCAN+rVV10": -2.33, "optB88-vdW": -2.32, "RPBE": -1.7}, "in_rev-vdW-DF2": {"copies_by_their_bonds": {"C to 1 Hf": 7, "C to 2 Hf; H to 1 Hf": 2}, "bonds_to_the_slab_Å": {"C–Hf": "2.22 to 2.62", "H–Hf": "2.28 to 2.30"}, "to_the_nearest_other_copy_Å": "3.10 to 3.55", "mean_bader_charge_e": -0.54, "work_function_eV": 4.87, "largest_move_of_a_slab_atom_Å": 0.44, "the_last_copy_is_bonded": "C to 1 Hf", "the_last_copy's_wavenumbers_cm-1": "179 207 232 433 456 470 1161 1358 1375 2900 2971 3003", "structure_Å": "C 0.39 9.71 2.35; C 1.57 5.53 2.11; C 7.23 9.23 2.37; C 5.13 5.20 2.36; C 5.71 1.91 2.37; C 2.47 2.57 2.11; C 8.36 6.15 2.38; C 9.11 2.85 2.35; C 3.72 8.46 2.36"}}, {"copies": 10, "per_nm²": 9.7, "each_further_copy_eV": {"rev-vdW-DF2": -0.49, "r²SCAN+rVV10": -0.63, "optB88-vdW": -0.6, "RPBE": 0.22, "range": "0.85 eV, 175% of their mean size (0.14 eV without RPBE)", "signs": "differ, but only by RPBE's"}, "mean_of_all_copies_eV": {"rev-vdW-DF2": -2.06, "r²SCAN+rVV10": -2.16, "optB88-vdW": -2.15, "RPBE": -1.51}, "in_rev-vdW-DF2": {"copies_by_their_bonds": {"C to 1 Hf": 10}, "bonds_to_the_slab_Å": {"C–Hf": "2.20 to 2.22"}, "to_the_nearest_other_copy_Å": "3.01 to 3.24", "mean_bader_charge_e": -0.51, "work_function_eV": 5.3, "largest_move_of_a_slab_atom_Å": 0.34, "the_last_copy's_wavenumbers_cm-1": "216 295 380 435 474 499 1134 1389 1397 2984 3052 3067", "structure_Å": "C 1.16 7.19 2.37; C 5.94 2.26 2.38; C 9.00 2.89 2.39; C 4.41 8.09 2.37; C 7.97 5.97 2.37; C 3.19 0.78 2.38; C 4.72 5.08 2.37; C 10.26 0.15 2.39; C 7.41 9.17 2.37; C 1.72 4.00 2.37"}}, {"copies": 11, "per_nm²": 10.7, "each_further_copy_eV": {"rev-vdW-DF2": 0.08, "r²SCAN+rVV10": 0.21, "optB88-vdW": 0.25, "RPBE": 1.26, "range": "1.18 eV, 262% of their mean size (0.17 eV without RPBE)", "signs": "agree"}, "mean_of_all_copies_eV": {"rev-vdW-DF2": -1.87, "r²SCAN+rVV10": -1.94, "optB88-vdW": -1.93, "RPBE": -1.25}, "in_rev-vdW-DF2": {"copies_by_their_bonds": {"C to 1 Hf": 7, "C to 2 Hf; H to 1 Hf": 4}, "bonds_to_the_slab_Å": {"C–Hf": "2.23 to 2.52", "H–Hf": "2.23 to 2.28"}, "to_the_nearest_other_copy_Å": "2.68 to 3.24", "mean_bader_charge_e": -0.52, "work_function_eV": 4.75, "largest_move_of_a_slab_atom_Å": 0.65, "the_last_copy_is_bonded": "C to 2 Hf; H to 1 Hf", "the_last_copy's_wavenumbers_cm-1": "359 387 445 538 597 701 1269 1359 1405 2866 3010 3078", "structure_Å": "C 1.78 5.58 2.03; C 9.11 3.51 2.34; C 0.18 10.06 2.36; C 4.70 4.37 2.63; C 6.54 1.99 2.27; C 9.59 6.91 2.12; C 4.02 7.77 2.37; C 7.10 9.20 2.40; C 6.81 6.00 2.09; C 3.65 0.65 2.53; C 1.99 2.71 2.06"}}, {"copies": 13, "per_nm²": 12.7, "mean_of_all_copies_eV": {"rev-vdW-DF2": -1.36, "r²SCAN+rVV10": -1.39, "optB88-vdW": -1.38, "RPBE": -0.68}, "in_rev-vdW-DF2": {"copies_by_their_bonds": {"C to 1 Hf": 6, "C to 2 Hf; H to 1 Hf": 3, "C to 2 Hf; H to 1 Hf (×2)": 3, "C to 3 Hf and 1 N; H to 1 Hf; H to 2 Hf": 1}, "bonds_to_the_slab_Å": {"C–Hf": "2.25 to 2.73", "C–N": "1.46", "H–Hf": "2.15 to 2.34"}, "to_the_nearest_other_copy_Å": "2.58 to 2.88", "mean_bader_charge_e": -0.46, "work_function_eV": 4.4, "largest_move_of_a_slab_atom_Å": 0.92, "the_last_copy_is_bonded": "C to 2 Hf; H to 1 Hf (×2)", "the_last_copy's_wavenumbers_cm-1": "362 425 465 589 679 745 1316 1356 1404 2843 2979 3037", "structure_Å": "C 4.36 7.94 2.64; C 7.82 7.83 2.07; C 5.95 2.72 2.99; C 8.34 2.21 2.09; C 3.33 1.28 2.33; C 2.34 9.05 1.22; C 10.05 10.07 2.54; C 6.38 5.62 2.00; C 3.55 4.91 2.07; C 8.86 4.74 2.00; C 0.98 6.85 2.43; C 1.36 3.43 2.65; C 6.33 -0.03 2.13"}}, {"copies": 14, "per_nm²": 13.6, "mean_of_all_copies_eV": {"rev-vdW-DF2": -1.02, "r²SCAN+rVV10": -1.02, "optB88-vdW": -1.03, "RPBE": -0.35}, "in_rev-vdW-DF2": {"copies_by_their_bonds": {"C to 1 Hf": 7, "C to 2 Hf; H to 1 Hf": 2, "C to 3 Hf and 1 N; H to 1 Hf (×3)": 1, "C to 2 Hf": 1, "C to 3 Hf and 1 N; H to 1 Hf; H to 2 Hf": 1, "C to 4 Hf and 1 N; H to 1 Hf (×3)": 1, "C to 2 Hf; H to 1 Hf (×2)": 1}, "bonds_to_the_slab_Å": {"C–Hf": "2.18 to 2.84", "C–N": "1.43 to 1.47", "H–Hf": "1.99 to 2.30"}, "to_the_nearest_other_copy_Å": "2.58 to 2.90", "mean_bader_charge_e": -0.39, "work_function_eV": 4.19, "largest_move_of_a_slab_atom_Å": 1.59, "the_last_copy_is_bonded": "C to 2 Hf; H to 1 Hf (×2)", "the_last_copy's_wavenumbers_cm-1": "333 390 542 616 662 751 1299 1411 1416 2932 2961 3071", "structure_Å": "C 10.94 4.96 0.67; C 4.40 7.51 3.57; C -0.20 -0.22 2.92; C 5.63 2.23 2.49; C 2.64 4.05 3.41; C 6.77 8.48 2.23; C 6.26 5.21 2.07; C 1.39 7.48 2.26; C 2.06 1.52 2.42; C 9.20 3.21 2.41; C 8.82 6.27 2.71; C 3.40 5.86 1.31; C 7.80 0.94 1.30; C 3.91 -0.27 2.23"}}], "denser_layers": "The search stopped once further copies bound over 3.5 eV more weakly than a lone one on PET-MAD. Beyond 11 in the cell further copies are unbound against CH3(g) in every method, so those rows are forced packings. A real layer may saturate well before that, or take up more by rebuilding the face further.", "lower_structures": ["In rev-vdW-DF2, with 14 in the cell, a start in which two copies came within bonding distance ended 8.59 eV a cell lower, so that layer is at best metastable."], "whether_the_methods_agree_on_further_copies": {"margin_eV": 0.05, "on_each_member's_sign": {"agree": 7, "disagree": 1}, "on_each_pair's_order": {"agree": 25, "disagree": 0, "too_close_to_tell": 3}}, "doubts": ["Some of these results are doubtful; see the notes after them."], "notes_on_the_results": {"doubts": ["With 13, 14 in the cell, atoms of the slab move by up to 1.6 Å, which the listed structures don't show. So those energies include a lifting of atoms or a rebuilding of the face, which wasn't searched for itself. They can lie several eV a cell above the lowest, so no further copy's energy is listed between such a row and the next."]}, "run_times": ["a search for a fragment's layers with the learned potential PET-MAD (136 atoms): 5,454 s on 16 vCPUs (AMD EPYC).", "anneals by molecular dynamics, and relaxations with a learned potential, and not DFT, 10 runs (84 to 136 atoms): 97 to 158 s each on one shared H100.", "relaxations with a learned potential, and not DFT, 10 runs (84 to 136 atoms): 1 to 3 s each on one shared H100.", "rev-vdW-DF2 relaxation of a slab in our DFT code, 36 runs (80 to 136 atoms): 41 to 3,247 s each on 16 vCPUs (AMD EPYC, Intel Xeon).", "rev-vdW-DF2 single point on a slab in our DFT code, with a search for lower electronic states, 12 runs (80 to 136 atoms): 50 to 2,171 s each on 16 vCPUs (AMD EPYC, Intel Xeon).", "r²SCAN+rVV10 single point on a slab in our DFT code, with a search for lower electronic states, 11 runs (80 to 136 atoms): 185 to 385 s each on 16 vCPUs (AMD EPYC, Intel Xeon).", "optB88-vdW single point on a slab in our DFT code, with a search for lower electronic states, 11 runs (80 to 136 atoms): 64 to 558 s each on 16 vCPUs (AMD EPYC, Intel Xeon).", "RPBE single point on a slab in our DFT code, with a search for lower electronic states, 11 runs (80 to 136 atoms): 60 to 150 s each on 16 vCPUs (AMD EPYC, Intel Xeon).", "rev-vdW-DF2 force constants of an adsorbate by finite differences in our DFT code, 10 runs (84 to 136 atoms): 376 to 1,125 s each on 16 vCPUs (AMD EPYC, Intel Xeon)."]}